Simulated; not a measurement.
{"series": "A metal's adatom takes a ligand from the terrace and desorbs (the metal and its face: Au on Au(111); the element that it takes: F; its other ligands, which are O atoms: 0; the atoms of that element on the cell's terrace: 9)", "what_changes": "the atoms of that element that it already has", "about": "These values are gathered from the members' own records, and the series may have further members that aren't given here. A pair of members is compared in the methods that have both. The methods disagree on it if two put it in opposite orders, each by more than any stated margin, and it's otherwise too close to tell if one is within that margin. Signs are counted likewise. A percentage is null where the mean size is within the margin. Agreement between methods doesn't show that they're right.", "quantities": [{"quantity": "the barrier to the ligand's uptake, from the lowest earlier minimum, in eV", "methods_and_checks": ["Plane-wave PAW DFT on slabs in the DFT code, with no zero-point terms. A learned potential proposed the structures, r²SCAN+rVV10 converged them, and any other method is a single point on those. This sort of step hasn't been checked against measurements. In a related check of 14 measured bonds of H, O, Cl and I atoms to metals, r²SCAN+rVV10 overbound by a mean 12% (28% in the four with a halogen), where RPBE erred by 5%. RPBE has no dispersion term, so can put a state that dispersion binds, as it does a large adsorbed molecule, far too high. The methods' agreement is therefore also counted without it. Each member's path starts from just one arrangement. So a difference of several tenths of an eV, or as much as a barrier itself, may only reflect the side from which the ligand comes, or a missed path."], "members": [{"member": "1", "note": "Its own record lists a doubt.", "r²SCAN+rVV10": 0.13, "rev-vdW-DF2": 0.14, "RPBE": 0.16}, {"member": "2", "note": "Its own record lists a doubt. The barrier counts from before a move of 2.6 Å to the path's start, whose own saddle wasn't located. Its path ends 0.19 eV above the lowest adsorbed product found. DFT also followed a path whose top lies 0.43 eV lower. It was passed over for a side reaction or for its product, so there may be an easier way.", "r²SCAN+rVV10": 0.76, "rev-vdW-DF2": 0.66, "RPBE": 0.5}], "agreement": {"margin": 0.03, "all methods but RPBE": {"on_each_member's_sign": {"agree": 2, "disagree": 0}, "on_each_pair's_order": {"agree": 1, "disagree": 0}}, "all methods": {"on_each_member's_sign": {"agree": 2, "disagree": 0}, "on_each_pair's_order": {"agree": 1, "disagree": 0}}, "rev-vdW-DF2 against r²SCAN+rVV10": {"on_each_member's_sign": {"agree": 2, "disagree": 0}, "on_each_pair's_order": {"agree": 1, "disagree": 0}, "mean_difference": -0.045, "mean_absolute_difference_as_percent_of_the_mean_size": 12.4, "mean_absolute_difference_in_changes_between_members_as_percent_of_their_mean_size": 17.5}, "RPBE against r²SCAN+rVV10": {"on_each_member's_sign": {"agree": 2, "disagree": 0}, "on_each_pair's_order": {"agree": 1, "disagree": 0}, "mean_difference": -0.115, "mean_absolute_difference_as_percent_of_the_mean_size": 32.6, "mean_absolute_difference_in_changes_between_members_as_percent_of_their_mean_size": 46.0}}}, {"quantity": "the reaction energy of the ligand's uptake, to the lowest adsorbed product found, in eV", "methods_and_checks": ["Plane-wave PAW DFT on slabs in the DFT code, with no zero-point terms. A learned potential proposed the structures, r²SCAN+rVV10 converged them, and any other method is a single point on those. This sort of step hasn't been checked against measurements. In a related check of 14 measured bonds of H, O, Cl and I atoms to metals, r²SCAN+rVV10 overbound by a mean 12% (28% in the four with a halogen), where RPBE erred by 5%. RPBE has no dispersion term, so can put a state that dispersion binds, as it does a large adsorbed molecule, far too high. The methods' agreement is therefore also counted without it."], "members": [{"member": "1", "note": "Its own record lists a doubt.", "r²SCAN+rVV10": -1.1, "rev-vdW-DF2": -1.01, "RPBE": -0.98}, {"member": "2", "note": "Its own record lists a doubt.", "r²SCAN+rVV10": 0.22, "rev-vdW-DF2": 0.07}]}, {"quantity": "the desorption energy of the lowest adsorbed product found, in eV", "methods_and_checks": ["Plane-wave PAW DFT on slabs in the DFT code, with no zero-point terms. A learned potential proposed the structures, r²SCAN+rVV10 converged them, and any other method is a single point on those. This sort of step hasn't been checked against measurements. In a related check of 14 measured bonds of H, O, Cl and I atoms to metals, r²SCAN+rVV10 overbound by a mean 12% (28% in the four with a halogen), where RPBE erred by 5%. RPBE has no dispersion term, so can put a state that dispersion binds, as it does a large adsorbed molecule, far too high. The methods' agreement is therefore also counted without it."], "members": [{"member": "1", "note": "Its own record lists a doubt.", "r²SCAN+rVV10": 2.28, "rev-vdW-DF2": 1.79, "RPBE": 0.66}, {"member": "2", "note": "Its own record lists a doubt.", "r²SCAN+rVV10": 2.19, "rev-vdW-DF2": 1.71, "RPBE": 0.48}], "agreement": {"margin": 0.03, "all methods but RPBE": {"on_each_member's_sign": {"agree": 2, "disagree": 0}, "on_each_pair's_order": {"agree": 1, "disagree": 0}}, "all methods": {"on_each_member's_sign": {"agree": 2, "disagree": 0}, "on_each_pair's_order": {"agree": 1, "disagree": 0}}, "rev-vdW-DF2 against r²SCAN+rVV10": {"on_each_member's_sign": {"agree": 2, "disagree": 0}, "on_each_pair's_order": {"agree": 1, "disagree": 0}, "mean_difference": -0.485, "mean_absolute_difference_as_percent_of_the_mean_size": 21.7, "mean_absolute_difference_in_changes_between_members_as_percent_of_their_mean_size": 11.1}, "RPBE against r²SCAN+rVV10": {"on_each_member's_sign": {"agree": 2, "disagree": 0}, "on_each_pair's_order": {"agree": 1, "disagree": 0}, "mean_difference": -1.66, "mean_absolute_difference_as_percent_of_the_mean_size": 74.5, "mean_absolute_difference_in_changes_between_members_as_percent_of_their_mean_size": 100.0}}}, {"quantity": "the reaction energy, to the product in the gas, in eV", "methods_and_checks": ["Plane-wave PAW DFT on slabs in the DFT code, with no zero-point terms. A learned potential proposed the structures, r²SCAN+rVV10 converged them, and any other method is a single point on those. This sort of step hasn't been checked against measurements. In a related check of 14 measured bonds of H, O, Cl and I atoms to metals, r²SCAN+rVV10 overbound by a mean 12% (28% in the four with a halogen), where RPBE erred by 5%. RPBE has no dispersion term, so can put a state that dispersion binds, as it does a large adsorbed molecule, far too high. The methods' agreement is therefore also counted without it."], "members": [{"member": "1", "note": "Its own record lists a doubt.", "r²SCAN+rVV10": 1.18, "rev-vdW-DF2": 0.78, "RPBE": -0.33}, {"member": "2", "note": "Its own record lists a doubt.", "r²SCAN+rVV10": 2.42, "rev-vdW-DF2": 1.78, "RPBE": 0.2}], "agreement": {"margin": 0.03, "all methods but RPBE": {"on_each_member's_sign": {"agree": 2, "disagree": 0}, "on_each_pair's_order": {"agree": 1, "disagree": 0}}, "all methods": {"on_each_member's_sign": {"agree": 1, "disagree": 1}, "on_each_pair's_order": {"agree": 1, "disagree": 0}}, "rev-vdW-DF2 against r²SCAN+rVV10": {"on_each_member's_sign": {"agree": 2, "disagree": 0}, "on_each_pair's_order": {"agree": 1, "disagree": 0}, "mean_difference": -0.52, "mean_absolute_difference_as_percent_of_the_mean_size": 28.9, "mean_absolute_difference_in_changes_between_members_as_percent_of_their_mean_size": 19.4}, "RPBE against r²SCAN+rVV10": {"on_each_member's_sign": {"agree": 1, "disagree": 1}, "on_each_pair's_order": {"agree": 1, "disagree": 0}, "mean_difference": -1.86, "mean_absolute_difference_as_percent_of_the_mean_size": 103.6, "mean_absolute_difference_in_changes_between_members_as_percent_of_their_mean_size": 57.3}}}]}